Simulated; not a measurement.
{"pair": "P–I", "atomic_numbers": [15, 53], "series": ["Short-range repulsion between P and another atom", "Short-range repulsion between I and another atom"], "about": "The energy of two neutral atoms as they're pushed together, over that of the separate atoms in the same method. It sets how an ion scatters and slows in plasma etching, sputtering and implantation. Each value is that of the lowest electronic state found with the nuclei at rest. A real collision can be too fast to stay in that state, and can eject electrons, and in a solid the neighbours change the last few eV.", "method": "All-electron calculations in PySCF, spin-unrestricted, with scalar relativity (spin-free X2C), Gaussian nuclei, density fitting and no spin–orbit coupling. The basis is Dyall's uncontracted all-electron triple-zeta one, to which we added even-tempered diffuse functions, and d and f functions in its gaps. It has no counterpoise correction. Of the functionals, r²SCAN is the main one, and only ωB97M-V has a term for dispersion.", "search": "At each distance r²SCAN searched the spins and the numbers of filled σ, π, δ and φ orbitals, in the like double-zeta basis, with real orbitals and the symmetry C2v. It moved one electron at a time, tried the neighbouring distances' configurations and orbitals, and tried opposite spins on the two atoms. The other methods ranked up to twelve of its configurations within 2 eV of its lowest, in that basis. Its own lowest few and each of theirs were then run in the triple-zeta basis, where each method gives its lowest. They all start from r²SCAN's orbitals, so they can miss a state that it puts higher or lacks, as where Hartree–Fock would part the two spins further, or slide into another of the same symmetry. No solution's stability was tested, so one may be a saddle point, and too high. For each free atom, up to eight within 2 eV were run in every method. A d-block atom was also run from every high-spin filling of its s and d orbitals, and of their hybrids. Under about 100 eV, Hartree–Fock then made a like search of its own for the pair, and gives the lower of its two results. MP2 and CCSD(T) weren't run on that search's states.", "correlated_methods": "CCSD(T) is unrestricted MP2 in the triple-zeta basis, plus the difference between CCSD(T) and MP2 in the double-zeta one, without its highest empty orbitals. For the pair it's the lowest over the configurations that are lowest in r²SCAN, ωB97M-V or MP2. A run with an amplitude over 0.6 has broken down, and isn't counted, for the pair or for an atom. CCSD(T) also needs the same Hartree–Fock determinant in both bases. So under 100 eV it isn't given where a jump in the difference between their MP2 correlation energies suggests otherwise, as at about 0.2% of points. MP2 and CCSD(T) correlate the outer 22 of the 68 electrons, and are given only at distances where a gap still lies between those and the rest. In MP2 tests of four heavy pairs that freeze shallow shells, that raised the repulsion by up to 4% at 20 to 110 eV, and by up to 16% at a few eV.", "formulas": "ZBL, Kr–C and Molière aren't calculations of this pair. They're the general screened Coulomb formulas that simulators of sputtering and implantation use, with the last two on Firsov's screening length, as in SDTrimSP's manual (Mutzke et al., report IPP 2019-02).", "numerical_checks": "A sample of 89 pairs was searched again, about twice as widely. Atoms with open d shells are the hardest to search, and there is one such atom in 39 of those pairs, and two in 14. Of the sample's 1845 distances, the second search was over 0.05 eV lower at 5 (at worst by 0.08 eV, for Mg–La at 2.2 Å, or 4% of its energy of 2.11 eV), and the first at 4 (at worst by 0.12 eV, for Br–Zr at 2 Å, or 7.1% of its energy of -1.67 eV). At 24 test geometries of 12 pairs, a much finer grid, exact integrals on the same density, and dropping fewer nearly dependent functions each moved r²SCAN's repulsion by at most 0.004 eV, and at most 0.7%.", "lab_check": "This sort of pair hasn't been checked against measurements, which we have only for pairs of noble gases. Pairs of noble gases missed our check against 26 curves of 14 pairs, which were fitted to the scattering of fast beams between 1954 and 1974, and mostly come from one review (Leonas, Sov. Phys. Usp. 15, 266 (1973)). At the middles of those curves, from 0.4 to 78 eV, r²SCAN's closest approach is off by a mean 5.4% (the mark was 5%, the signed mean is +3.7% and the worst 13%), CCSD(T)'s by 5.4% and the ZBL formula's by 9.7%. In its changes between pairs, of a mean 0.61 Å, r²SCAN is off by 21% (the mark was a third), with the right sign in 219 of the 222 over 0.1 Å.", "free_atoms_in_r²SCAN": {"P": {"spin": 3, "highest_filled_level_eV": -6.68}, "I": {"spin": 1, "highest_filled_level_eV": -7.0}}, "energies_eV": [{"distance_Å": 0.25, "r²SCAN": 8372.7, "LDA": 8351.4, "PBE0": 8368.9, "ωB97M-V": 8373.4, "Hartree–Fock": 8387.4, "ZBL": 8453.1, "Kr–C": 8241.0, "Molière": 8237.8}, {"distance_Å": 0.3, "r²SCAN": 5591.3, "LDA": 5572.6, "PBE0": 5588.4, "ωB97M-V": 5592.6, "Hartree–Fock": 5606.8, "ZBL": 5493.0, "Kr–C": 5385.8, "Molière": 5572.2}, {"distance_Å": 0.35, "r²SCAN": 3836.3, "LDA": 3820.1, "PBE0": 3834.0, "ωB97M-V": 3837.6, "Hartree–Fock": 3850.6, "ZBL": 3724.8, "Kr–C": 3665.2, "Molière": 3944.6}, {"distance_Å": 0.4, "r²SCAN": 2694.7, "LDA": 2680.2, "PBE0": 2693.2, "ωB97M-V": 2696.1, "Hartree–Fock": 2709.3, "ZBL": 2611.4, "Kr–C": 2572.5, "Molière": 2883.5}, {"distance_Å": 0.45, "r²SCAN": 1955.1, "LDA": 1942.9, "PBE0": 1953.9, "ωB97M-V": 1956.4, "Hartree–Fock": 1967.7, "MP2": 1962.8, "CCSD(T)": 1963.6, "ZBL": 1880.6, "Kr–C": 1850.8, "Molière": 2157.3}, {"distance_Å": 0.5, "r²SCAN": 1462.1, "LDA": 1451.5, "PBE0": 1461.1, "ωB97M-V": 1463.4, "Hartree–Fock": 1474.0, "MP2": 1469.2, "CCSD(T)": 1469.9, "ZBL": 1384.3, "Kr–C": 1359.2, "Molière": 1641.8}, {"distance_Å": 0.6, "r²SCAN": 874.2, "LDA": 865.6, "PBE0": 873.2, "ωB97M-V": 874.7, "Hartree–Fock": 883.9, "MP2": 879.8, "CCSD(T)": 880.2, "ZBL": 789.9, "Kr–C": 770.4, "Molière": 986.0}, {"distance_Å": 0.7, "r²SCAN": 529.6, "LDA": 523.0, "PBE0": 528.7, "ωB97M-V": 530.0, "Hartree–Fock": 536.3, "MP2": 532.7, "CCSD(T)": 533.2, "ZBL": 474.9, "Kr–C": 459.8, "Molière": 612.0}, {"distance_Å": 0.8, "r²SCAN": 328.9, "LDA": 324.0, "PBE0": 328.4, "ωB97M-V": 329.3, "Hartree–Fock": 334.0, "MP2": 330.5, "CCSD(T)": 331.0, "ZBL": 296.8, "Kr–C": 285.3, "Molière": 388.5}, {"distance_Å": 0.9, "r²SCAN": 213.6, "LDA": 209.9, "PBE0": 213.3, "ωB97M-V": 214.0, "Hartree–Fock": 217.9, "MP2": 214.5, "CCSD(T)": 215.0, "ZBL": 191.1, "Kr–C": 182.4, "Molière": 250.8}, {"distance_Å": 1.0, "r²SCAN": 144.0, "LDA": 140.9, "PBE0": 143.7, "ωB97M-V": 144.3, "Hartree–Fock": 147.7, "MP2": 144.5, "CCSD(T)": 145.0, "ZBL": 126.1, "Kr–C": 119.2, "Molière": 163.9}, {"distance_Å": 1.1, "r²SCAN": 98.93, "LDA": 96.24, "PBE0": 98.73, "ωB97M-V": 99.19, "Hartree–Fock": 102.5, "MP2": 99.31, "CCSD(T)": 99.81, "ZBL": 84.95, "Kr–C": 79.26, "Molière": 108.2}, {"distance_Å": 1.2, "r²SCAN": 68.04, "LDA": 65.66, "PBE0": 67.84, "ωB97M-V": 68.22, "Hartree–Fock": 71.32, "MP2": 68.32, "CCSD(T)": 68.82, "ZBL": 58.29, "Kr–C": 53.42, "Molière": 72.07}, {"distance_Å": 1.3, "r²SCAN": 46.07, "LDA": 43.94, "PBE0": 45.86, "ωB97M-V": 46.18, "Hartree–Fock": 49.09, "MP2": 46.26, "CCSD(T)": 46.75, "ZBL": 40.66, "Kr–C": 36.38, "Molière": 48.32}, {"distance_Å": 1.4, "r²SCAN": 30.33, "LDA": 28.46, "PBE0": 30.15, "ωB97M-V": 30.41, "Hartree–Fock": 33.1, "MP2": 30.49, "CCSD(T)": 30.94, "ZBL": 28.79, "Kr–C": 24.99, "Molière": 32.6}, {"distance_Å": 1.5, "r²SCAN": 19.21, "LDA": 17.59, "PBE0": 19.07, "ωB97M-V": 19.3, "Hartree–Fock": 21.76, "MP2": 19.37, "CCSD(T)": 19.78, "ZBL": 20.68, "Kr–C": 17.28, "Molière": 22.1}, {"distance_Å": 1.6, "r²SCAN": 11.5, "LDA": 10.1, "PBE0": 11.41, "ωB97M-V": 11.6, "Hartree–Fock": 13.87, "MP2": 11.67, "CCSD(T)": 12.04, "ZBL": 15.04, "Kr–C": 12.02, "Molière": 15.05}, {"distance_Å": 1.8, "r²SCAN": 2.744, "LDA": 1.641, "PBE0": 2.712, "ωB97M-V": 2.884, "Hartree–Fock": 4.819, "MP2": 2.976, "CCSD(T)": 3.265, "ZBL": 8.233, "Kr–C": 5.889, "Molière": 7.059}, {"distance_Å": 2.0, "r²SCAN": -1.006, "LDA": -1.933, "PBE0": -1.004, "ωB97M-V": -0.838, "Hartree–Fock": 0.853, "MP2": -0.714, "CCSD(T)": -0.504, "ZBL": 4.687, "Kr–C": 2.927, "Molière": 3.352}, {"distance_Å": 2.2, "r²SCAN": -2.373, "LDA": -3.195, "PBE0": -2.347, "ωB97M-V": -2.182, "Hartree–Fock": -0.674, "MP2": -2.037, "CCSD(T)": -1.897, "ZBL": 2.754, "Kr–C": 1.47, "Molière": 1.608}], "closest_approach": {"about": "The turning point of a head-on collision with that energy in the centre-of-mass frame, by interpolating each method's energies.", "values": [{"energy_eV": 1, "distance_Å": {"r²SCAN": 1.871, "LDA": 1.825, "PBE0": 1.87, "ωB97M-V": 1.878, "Hartree–Fock": 1.988, "MP2": 1.884, "CCSD(T)": 1.897, "ZBL": 2.608, "Kr–C": 2.313, "Molière": 2.331}, "formulas'_errors_in_%_of_r²SCAN's_distance": {"ZBL": 39.4, "Kr–C": 23.6, "Molière": 24.6}, "of_the_methods_but_Hartree–Fock": {"spread_in_%_of_r²SCAN's_distance": 3.8, "against_ZBL": "all stop the atoms closer together"}}, {"energy_eV": 3, "distance_Å": {"r²SCAN": 1.791, "LDA": 1.753, "PBE0": 1.79, "ωB97M-V": 1.796, "Hartree–Fock": 1.871, "MP2": 1.799, "CCSD(T)": 1.81, "ZBL": 2.167, "Kr–C": 1.993, "Molière": 2.03}, "formulas'_errors_in_%_of_r²SCAN's_distance": {"ZBL": 21.0, "Kr–C": 11.3, "Molière": 13.4}, "of_the_methods_but_Hartree–Fock": {"spread_in_%_of_r²SCAN's_distance": 3.1, "against_ZBL": "all stop the atoms closer together"}}, {"energy_eV": 10, "distance_Å": {"r²SCAN": 1.625, "LDA": 1.602, "PBE0": 1.623, "ωB97M-V": 1.627, "Hartree–Fock": 1.667, "MP2": 1.628, "CCSD(T)": 1.634, "ZBL": 1.734, "Kr–C": 1.651, "Molière": 1.708}, "formulas'_errors_in_%_of_r²SCAN's_distance": {"ZBL": 6.7, "Kr–C": 1.6, "Molière": 5.1}, "of_the_methods_but_Hartree–Fock": {"spread_in_%_of_r²SCAN's_distance": 2.0, "against_ZBL": "all stop the atoms closer together"}}, {"energy_eV": 30, "distance_Å": {"r²SCAN": 1.403, "LDA": 1.388, "PBE0": 1.401, "ωB97M-V": 1.403, "Hartree–Fock": 1.424, "MP2": 1.404, "CCSD(T)": 1.407, "ZBL": 1.388, "Kr–C": 1.351, "Molière": 1.421}, "formulas'_errors_in_%_of_r²SCAN's_distance": {"ZBL": -1.0, "Kr–C": -3.7, "Molière": 1.3}, "of_the_methods_but_Hartree–Fock": {"spread_in_%_of_r²SCAN's_distance": 1.3, "against_ZBL": "all stop the atoms farther apart"}}, {"energy_eV": 100, "distance_Å": {"r²SCAN": 1.097, "LDA": 1.09, "PBE0": 1.097, "ωB97M-V": 1.098, "Hartree–Fock": 1.107, "MP2": 1.098, "CCSD(T)": 1.099, "ZBL": 1.058, "Kr–C": 1.043, "Molière": 1.119}, "formulas'_errors_in_%_of_r²SCAN's_distance": {"ZBL": -3.6, "Kr–C": -5.0, "Molière": 2.0}, "of_the_methods_but_Hartree–Fock": {"spread_in_%_of_r²SCAN's_distance": 0.9, "against_ZBL": "all stop the atoms farther apart"}}, {"energy_eV": 300, "distance_Å": {"r²SCAN": 0.821, "LDA": 0.817, "PBE0": 0.82, "ωB97M-V": 0.821, "Hartree–Fock": 0.824, "MP2": 0.822, "CCSD(T)": 0.822, "ZBL": 0.798, "Kr–C": 0.789, "Molière": 0.859}, "formulas'_errors_in_%_of_r²SCAN's_distance": {"ZBL": -2.8, "Kr–C": -3.8, "Molière": 4.6}, "of_the_methods_but_Hartree–Fock": {"spread_in_%_of_r²SCAN's_distance": 0.6, "against_ZBL": "all stop the atoms farther apart"}}, {"energy_eV": 1000, "distance_Å": {"r²SCAN": 0.573, "LDA": 0.571, "PBE0": 0.573, "ωB97M-V": 0.573, "Hartree–Fock": 0.575, "MP2": 0.574, "CCSD(T)": 0.575, "ZBL": 0.557, "Kr–C": 0.553, "Molière": 0.597}, "formulas'_errors_in_%_of_r²SCAN's_distance": {"ZBL": -2.9, "Kr–C": -3.6, "Molière": 4.2}, "of_the_methods_but_Hartree–Fock": {"spread_in_%_of_r²SCAN's_distance": 0.5, "against_ZBL": "all stop the atoms farther apart"}}, {"energy_eV": 3000, "distance_Å": {"r²SCAN": 0.3843, "LDA": 0.3836, "PBE0": 0.3843, "ωB97M-V": 0.3844, "Hartree–Fock": 0.385, "ZBL": 0.38, "Kr–C": 0.3778, "Molière": 0.3934}, "formulas'_errors_in_%_of_r²SCAN's_distance": {"ZBL": -1.1, "Kr–C": -1.7, "Molière": 2.4}, "of_the_methods_but_Hartree–Fock": {"spread_in_%_of_r²SCAN's_distance": 0.2, "against_ZBL": "all stop the atoms farther apart"}}]}, "momentum_transfer_cross_section": {"about": "The classical scattering integral of 1 − cos θ over the impact area, at that energy in the centre-of-mass frame, by our own quadrature. A calculated curve counts only where it's positive, so the pair's attraction is left out. The nuclear stopping is the energy that the moving atom loses to one at rest, integrated over the impact area, and so is that area times half its loss in a head-on collision. It's for the elements' mean masses, and leaves out electronic stopping.", "values": [{"energy_eV": 100, "area_Å²": {"r²SCAN": 4.52, "LDA": 4.46, "PBE0": 4.52, "ωB97M-V": 4.53, "Hartree–Fock": 4.61, "MP2": 4.53, "CCSD(T)": 4.54, "ZBL": 4.15, "Kr–C": 4.02, "Molière": 4.57}, "formulas'_errors_in_%_of_r²SCAN's_area": {"ZBL": -8.1, "Kr–C": -11.1, "Molière": 1.0}, "nuclear_stopping": {"P on I": {"energy_in_the_laboratory_eV": 124, "eV_Å²": {"r²SCAN": 177.0, "ZBL": 163.0}}, "I on P": {"energy_in_the_laboratory_eV": 510, "eV_Å²": {"r²SCAN": 727.0, "ZBL": 668.0}}}}, {"energy_eV": 300, "area_Å²": {"r²SCAN": 2.62, "LDA": 2.6, "PBE0": 2.62, "ωB97M-V": 2.62, "Hartree–Fock": 2.65, "MP2": 2.63, "CCSD(T)": 2.63, "ZBL": 2.43, "Kr–C": 2.38, "Molière": 2.8}, "formulas'_errors_in_%_of_r²SCAN's_area": {"ZBL": -7.2, "Kr–C": -9.2, "Molière": 6.7}, "nuclear_stopping": {"P on I": {"energy_in_the_laboratory_eV": 373, "eV_Å²": {"r²SCAN": 309.0, "ZBL": 286.0}}, "I on P": {"energy_in_the_laboratory_eV": 1529, "eV_Å²": {"r²SCAN": 1260.0, "ZBL": 1170.0}}}}, {"energy_eV": 1000, "area_Å²": {"r²SCAN": 1.32, "LDA": 1.31, "PBE0": 1.32, "ωB97M-V": 1.32, "Hartree–Fock": 1.33, "MP2": 1.33, "CCSD(T)": 1.33, "ZBL": 1.24, "Kr–C": 1.22, "Molière": 1.44}, "formulas'_errors_in_%_of_r²SCAN's_area": {"ZBL": -6.5, "Kr–C": -8.0, "Molière": 8.9}, "nuclear_stopping": {"P on I": {"energy_in_the_laboratory_eV": 1244, "eV_Å²": {"r²SCAN": 519.0, "ZBL": 485.0}}, "I on P": {"energy_in_the_laboratory_eV": 5097, "eV_Å²": {"r²SCAN": 2130.0, "ZBL": 1990.0}}}}, {"energy_eV": 3000, "area_Å²": {"r²SCAN": 0.627, "LDA": 0.624, "PBE0": 0.627, "ωB97M-V": 0.628, "Hartree–Fock": 0.63, "ZBL": 0.605, "Kr–C": 0.598, "Molière": 0.677}, "formulas'_errors_in_%_of_r²SCAN's_area": {"ZBL": -3.5, "Kr–C": -4.6, "Molière": 7.9}, "nuclear_stopping": {"P on I": {"energy_in_the_laboratory_eV": 3732, "eV_Å²": {"r²SCAN": 738.0, "ZBL": 712.0}}, "I on P": {"energy_in_the_laboratory_eV": 15291, "eV_Å²": {"r²SCAN": 3020.0, "ZBL": 2920.0}}}}]}, "electronic_states": {"about": "In r²SCAN. The screening is the energy as a share of the bare nuclei's repulsion. The spin is the excess of electrons with one spin over those with the other, or 2S. Where S² is well over S(S + 1), the determinant mixes several spin states, and its spin needn't be the true ground state's. Other methods' spins are given where their lowest configuration's differs. A dipole is positive if the second atom's end is. The next configuration's energy is over the lowest's, and is given only where one that was run lies within 1 eV. It has to differ in its numbers of σ, π, δ or φ electrons, or of doubly filled orbitals.", "values": [{"distance_Å": 0.25, "screening": 0.183, "electrons": "28 σ, 28 π, 12 δ", "spin": 0, "S²": 0.1, "highest_filled_level_eV": -2.81, "dipole_D": 4.52, "next_configuration_eV": 0.34, "starts_tried": 17}, {"distance_Å": 0.3, "screening": 0.147, "electrons": "27 σ, 29 π, 12 δ", "spin": 2, "S²": 2.0, "highest_filled_level_eV": -2.9, "dipole_D": 1.84, "next_configuration_eV": 0.42, "starts_tried": 19}, {"distance_Å": 0.35, "screening": 0.117, "electrons": "27 σ, 29 π, 12 δ", "spin": 2, "S²": 2.0, "highest_filled_level_eV": -2.14, "dipole_D": -2.06, "spin_in_other_methods": {"PBE0": 0, "ωB97M-V": 0}, "next_configuration_eV": 0.14, "starts_tried": 20}, {"distance_Å": 0.4, "screening": 0.0942, "electrons": "28 σ, 28 π, 12 δ", "spin": 0, "S²": 0.01, "highest_filled_level_eV": -1.29, "dipole_D": -1.32, "spin_in_other_methods": {"Hartree–Fock": 2}, "next_configuration_eV": 0.73, "starts_tried": 19}, {"distance_Å": 0.45, "screening": 0.0769, "electrons": "28 σ, 29 π, 11 δ", "spin": 2, "S²": 2.01, "highest_filled_level_eV": -2.13, "dipole_D": -2.42, "spin_in_other_methods": {"Hartree–Fock": 4}, "next_configuration_eV": 0.71, "starts_tried": 23}, {"distance_Å": 0.5, "screening": 0.0639, "electrons": "28 σ, 30 π, 10 δ", "spin": 4, "S²": 6.01, "highest_filled_level_eV": -3.15, "dipole_D": -2.77, "starts_tried": 20}, {"distance_Å": 0.6, "screening": 0.0458, "electrons": "30 σ, 29 π, 9 δ", "spin": 2, "S²": 2.01, "highest_filled_level_eV": -3.21, "dipole_D": 0.26, "starts_tried": 24}, {"distance_Å": 0.7, "screening": 0.0324, "electrons": "30 σ, 30 π, 8 δ", "spin": 2, "S²": 2.01, "highest_filled_level_eV": -3.68, "dipole_D": 0.88, "next_configuration_eV": 0.04, "starts_tried": 21}, {"distance_Å": 0.8, "screening": 0.023, "electrons": "30 σ, 30 π, 8 δ", "spin": 2, "S²": 2.01, "highest_filled_level_eV": -3.68, "dipole_D": 2.15, "next_configuration_eV": 0.37, "starts_tried": 20}, {"distance_Å": 0.9, "screening": 0.0168, "electrons": "30 σ, 30 π, 8 δ", "spin": 2, "S²": 2.01, "highest_filled_level_eV": -3.64, "dipole_D": 2.48, "next_configuration_eV": 0.85, "starts_tried": 18}, {"distance_Å": 1.0, "screening": 0.0126, "electrons": "30 σ, 30 π, 8 δ", "spin": 2, "S²": 2.01, "highest_filled_level_eV": -3.64, "dipole_D": 2.22, "starts_tried": 18}, {"distance_Å": 1.1, "screening": 0.00951, "electrons": "30 σ, 30 π, 8 δ", "spin": 2, "S²": 2.01, "highest_filled_level_eV": -3.68, "dipole_D": 1.82, "starts_tried": 16}, {"distance_Å": 1.2, "screening": 0.00713, "electrons": "30 σ, 30 π, 8 δ", "spin": 2, "S²": 2.01, "highest_filled_level_eV": -3.74, "dipole_D": 1.57, "starts_tried": 16}, {"distance_Å": 1.3, "screening": 0.00523, "electrons": "30 σ, 30 π, 8 δ", "spin": 2, "S²": 2.01, "highest_filled_level_eV": -3.84, "dipole_D": 1.5, "starts_tried": 10}, {"distance_Å": 1.4, "screening": 0.00371, "electrons": "30 σ, 30 π, 8 δ", "spin": 2, "S²": 2.01, "highest_filled_level_eV": -3.96, "dipole_D": 1.57, "starts_tried": 10}, {"distance_Å": 1.5, "screening": 0.00252, "electrons": "30 σ, 30 π, 8 δ", "spin": 2, "S²": 2.01, "highest_filled_level_eV": -4.12, "dipole_D": 1.68, "starts_tried": 8}, {"distance_Å": 1.6, "screening": 0.00161, "electrons": "30 σ, 30 π, 8 δ", "spin": 2, "S²": 2.01, "highest_filled_level_eV": -4.31, "dipole_D": 1.76, "starts_tried": 8}, {"distance_Å": 1.8, "screening": 0.000431, "electrons": "30 σ, 30 π, 8 δ", "spin": 2, "S²": 2.01, "highest_filled_level_eV": -4.72, "dipole_D": 1.7, "starts_tried": 8}, {"distance_Å": 2.0, "screening": -0.000176, "electrons": "30 σ, 30 π, 8 δ", "spin": 2, "S²": 2.01, "highest_filled_level_eV": -5.15, "dipole_D": 1.34, "starts_tried": 8}, {"distance_Å": 2.2, "screening": -0.000456, "electrons": "30 σ, 30 π, 8 δ", "spin": 2, "S²": 2.01, "highest_filled_level_eV": -5.56, "dipole_D": 0.76, "starts_tried": 8}]}, "convergence_with_the_basis": [{"distance_Å": 0.4, "r²SCAN_eV": {"double_zeta": 2722.1, "triple_zeta": 2694.7, "quadruple_zeta": 2689.1}, "triple_over_quadruple_in_%": 0.2}, {"distance_Å": 0.8, "r²SCAN_eV": {"double_zeta": 332.7, "triple_zeta": 328.9, "quadruple_zeta": 328.5}, "triple_over_quadruple_in_%": 0.1}, {"distance_Å": 1.4, "r²SCAN_eV": {"double_zeta": 30.74, "triple_zeta": 30.33, "quadruple_zeta": 30.26}, "triple_over_quadruple_in_%": 0.2}, {"distance_Å": 1.8, "r²SCAN_eV": {"double_zeta": 2.869, "triple_zeta": 2.744, "quadruple_zeta": 2.718}, "triple_over_quadruple_in_%": 1.0}], "against_VASP": {"about": "How close VASP's PAW files can come. These are other runs than those above: r²SCAN without spin and with Fermi smearing of 0.3 eV, for the pair and its atoms, so that both codes treat spin and occupations alike. The values are free energies. VASP had its PBE-made files, a cubic box of 11 Å and the stated cutoff. Its error is against PySCF with all electrons, and includes those of its frozen cores, its overlapping spheres, its cutoff and its box, and that of PySCF's basis. The box's reached 3.5% in tests with Cs, at 3 eV. VASP's error is given as a percentage only where the all-electron repulsion is over 3 eV. A null is a run that didn't converge or finish, as VASP's may not where its spheres overlap far.", "values": [{"distance_Å": 0.9, "all_electrons_eV": 212.8, "VASP_eV": {"P and I at 400 eV": 193.1, "P_h and I_sv_GW at 900 eV": 174.3}, "error_in_%": {"P and I at 400 eV": -9.3, "P_h and I_sv_GW at 900 eV": -18.1}}, {"distance_Å": 1.0, "all_electrons_eV": 143.2, "VASP_eV": {"P and I at 400 eV": 144.5, "P_h and I_sv_GW at 900 eV": 130.6}, "error_in_%": {"P and I at 400 eV": 0.9, "P_h and I_sv_GW at 900 eV": -8.8}}, {"distance_Å": 1.1, "all_electrons_eV": 98.19, "VASP_eV": {"P and I at 400 eV": 105.0, "P_h and I_sv_GW at 900 eV": 95.54}, "error_in_%": {"P and I at 400 eV": 6.9, "P_h and I_sv_GW at 900 eV": -2.7}}, {"distance_Å": 1.2, "all_electrons_eV": 67.29, "VASP_eV": {"P and I at 400 eV": 73.33, "P_h and I_sv_GW at 900 eV": 67.19}, "error_in_%": {"P and I at 400 eV": 9.0, "P_h and I_sv_GW at 900 eV": -0.1}}, {"distance_Å": 1.3, "all_electrons_eV": 45.3, "VASP_eV": {"P and I at 400 eV": 48.82, "P_h and I_sv_GW at 900 eV": 45.37}, "error_in_%": {"P and I at 400 eV": 7.8, "P_h and I_sv_GW at 900 eV": 0.2}}, {"distance_Å": 1.4, "all_electrons_eV": 29.56, "VASP_eV": {"P and I at 400 eV": 31.05, "P_h and I_sv_GW at 900 eV": 29.5}, "error_in_%": {"P and I at 400 eV": 5.1, "P_h and I_sv_GW at 900 eV": -0.2}}, {"distance_Å": 1.5, "all_electrons_eV": 18.44, "VASP_eV": {"P and I at 400 eV": 18.87, "P_h and I_sv_GW at 900 eV": 18.34}, "error_in_%": {"P and I at 400 eV": 2.4, "P_h and I_sv_GW at 900 eV": -0.5}}, {"distance_Å": 1.6, "all_electrons_eV": 10.73, "VASP_eV": {"P and I at 400 eV": 10.75, "P_h and I_sv_GW at 900 eV": 10.65}, "error_in_%": {"P and I at 400 eV": 0.2, "P_h and I_sv_GW at 900 eV": -0.8}}, {"distance_Å": 1.8, "all_electrons_eV": 2.004, "VASP_eV": {"P and I at 400 eV": 1.897, "P_h and I_sv_GW at 900 eV": 1.944}}, {"distance_Å": 2.0, "all_electrons_eV": -1.693, "VASP_eV": {"P and I at 400 eV": -1.768, "P_h and I_sv_GW at 900 eV": -1.733}}, {"distance_Å": 2.2, "all_electrons_eV": -2.991, "VASP_eV": {"P and I at 400 eV": -3.031, "P_h and I_sv_GW at 900 eV": -3.016}}]}, "run_times": ["a free atom's levels in PySCF, in r²SCAN and then Hartree–Fock, to choose its frozen core, 2 runs (1 atoms): 3 to 10 s each on 16 vCPUs (AMD EPYC).", "all-electron runs of a free atom in PySCF: a search of its configurations in r²SCAN, and then LDA, PBE0, ωB97M-V, Hartree–Fock, MP2 and CCSD(T), 2 runs (1 atoms): 6 to 57 s each on 16 vCPUs (AMD EPYC).", "all-electron runs of the pair at each distance in PySCF: a search of its configurations in r²SCAN, and then LDA, PBE0, ωB97M-V, Hartree–Fock, MP2 and CCSD(T) (2 atoms): 1,683 s on 32 vCPUs (AMD EPYC).", "a search of the pair's configurations, in all-electron Hartree–Fock in PySCF (2 atoms): 452 s on 16 vCPUs (AMD EPYC).", "all-electron r²SCAN single points without spin in PySCF, of the pair and its atoms (2 atoms): 86 s on 16 vCPUs (Intel Xeon)."]}